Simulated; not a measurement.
{"formula": "La2PdS3", "space_group": "C2/c", "property": "refractive index and optical absorption", "method": {"name": "r²SCAN+rVV10 by independent particles, moved to HSE06's gap, without excitons, local fields, phonons or spin–orbit coupling", "program": "dft", "known_error": "In our tests on 54 crystals with direct gaps over 1.2 eV, it missed the refractive index measured below the gap by 3% on average, while Abbe numbers were about a quarter too high, and absorption near the edge was often only half the measured."}, "notes": ["r²SCAN+rVV10 misplaces the f levels of La, so the transitions from or to them are unreliable.", "The onsets share the error of HSE06's gap. In our tests on nine compounds of Pd, Pt or Ir without moments, none an oxide, fluoride or chloride, HSE06 missed the measured gap by 0.3 eV on average, either way.", "The remaining notes are on the crystal's structure and ground state.", "The gap in r²SCAN+rVV10 is typically 20 to 30% too narrow, by our tests."], "caution": "Some of these results are doubtful; see the notes after them.", "values": {"refractive_index_at_long_wavelengths": 2.74, "electronic_permittivity": 7.52, "refractive_index_at_589_nm": 3.12, "refractive_index_at_589_nm_by_polarisation": {"along b": 3.01, "nearly perpendicular to the bc plane": 3.03, "at 5° from c": 3.35}, "birefringence_at_long_wavelengths": 0.118, "birefringence_at_589_nm": 0.342, "abbe_number": null, "onset_of_direct_absorption_at_1_per_μm_eV": 1.8, "onset_above_band_gap_eV": 0.11, "onset_of_direct_absorption_at_10_per_μm_eV": 2.79, "direct_absorption_at_589_nm_per_μm": 4.9, "efficiency_of_an_ideal_solar_cell_0.5_μm_thick_by_direct_absorption_percent": 24.6}, "structure": {"cell": {"a": 12.976, "b": 7.177, "c": 7.251, "beta": 116.77}, "sites": [["La", "8f", 0.1434, 0.1957, 0.1595], ["Pd", "4e", 0, 0.507, 0.25], ["S", "4e", 0, 0.9447, 0.25], ["S", "8f", 0.1988, 0.4939, 0.4598]], "relaxed_in": "r²SCAN+rVV10", "starting_structure": "a calculated one from the Alexandria database"}, "ground_state": {"method": "r²SCAN+rVV10", "program": "dft", "energy_above_hull_meV_per_atom": 92, "magnetic_order": "none"}, "notes_on_the_results": {"notes": ["Every transition is moved up by 0.45 eV, which makes the least direct gap 1.79 eV, as in HSE06. The band gap in HSE06 is 1.69 eV, and without phonons nothing is absorbed between the two.", "The transition across r²SCAN+rVV10's least direct gap, at Γ, is allowed: its Kane energy 2|p|²/m is 2.30 eV, as a mean over polarisations.", "Some polarisation reaches 1 per μm at 1.79 eV, and at 2.55 eV all of them do, a spread of 0.76 eV. The first polarisation lies at 7° from c and the last nearly perpendicular to the bc plane, 89° apart.", "Up to 9 eV, the mean ε₂, smoothed, has peaks of 8.6 at 3.6 eV, 7.8 at 4.5 eV and 7.9 at 5.8 eV.", "Light of 589 nm lies above the direct gap, so the index there is the real part of a complex one, which we haven't tested and which can change fast with the wavelength. The mean index rises by 0.0176 from 656 to 486 nm, for an Abbe number of 120.8, which doesn't count, since the crystal absorbs at or near those wavelengths.", "Sunlight (AM1.5G) offers 22.7 mA/cm² above the band gap of 1.69 eV, of which a film 500 nm thick on a mirror, with no reflection at its front, absorbs 19.3 by direct transitions. With only the radiative loss of a perfect absorber with that gap, a film's efficiency would be 24.6%."]}, "run_times": {"this_property": ["HSE06 single point with band energies (12 atoms, 48 k-points, bands at 3 k-points): 37 s on 16 vCPUs (AMD EPYC).", "r²SCAN+rVV10 single point with independent-particle optics, 2 runs (12 atoms, 60 k-points): 44 s (1 k-point for the optics, 77 empty bands) and 8.4 min (114 empty bands) on 4 vCPUs (AMD EPYC).", "Together these used 46 vCPU-minutes."]}}